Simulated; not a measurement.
{"formula": "La4CuIn3", "space_group": "P4/mmm", "property": "magnetic ground state among collinear orders", "method": {"name": "r²SCAN", "program": "dft", "known_error": "On metals with no moment on V to Ni or in an f shell in our tests, it told rightly whether a magnet has a net moment or is an antiferromagnet in 4 of 7, gave moments to 7 of 18 that have no magnetic order, and made weak magnets' moments several times too large. Its competing phases and elements may have used any of our builds. Put on one zero, their energies agreed within 0.13 meV per atom in nine of ten, but about one magnetic run in fifty ended in another state."}, "notes": ["The moments are spins alone, and a site's is that within a sphere whose radius is about 0.4 of its atom's shortest bond.", "A label such as La1 counts that element's sites, in the structure's order.", "The polarisation is averaged over about 0.1 eV."], "caution": "Some of these results are doubtful; see the notes after them.", "values": {"magnetic_order": "ferromagnetic", "kind_of_order_is_decided_in_this_method": false, "net_moment_μB_per_formula_unit": 0.2, "magnetisation_T": 0.01, "site_moments_μB": {"La1": 0.06, "La2": -0.03}, "spin_polarisation_at_fermi_level_percent": 12, "list_of_orders": [{"order": "parallel spins", "energy_meV_per_magnetic_atom": 0}, {"order": "no moments", "energy_meV_per_magnetic_atom": 3.4}]}, "structure": {"cell": {"a": 3.73, "c": 16.763}, "sites": [["La", "2g", 0, 0, 0.1044], ["La", "2g", 0, 0, 0.3679], ["Cu", "1c", 0.5, 0.5, 0], ["In", "1d", 0.5, 0.5, 0.5], ["In", "2h", 0.5, 0.5, 0.2351]], "relaxed_in": "r²SCAN", "starting_structure": "a calculated one from the Alexandria database"}, "ground_state": {"method": "r²SCAN", "program": "dft", "energy_above_hull_meV_per_atom": 43}, "notes_on_the_results": {"notes": ["By their coarse meshes of k-points, the list's energies can be several meV off.", "The magnetic order is undecided, since the lowest states are too close to rank with confidence. The values are for one of them. DFT often gives a metal weak moments that the real one lacks, so this one's may not be real.", "No state is clearly lower than this one, of those found from seven collinear starts. The list's distances and energies, per magnetic atom, are from rougher runs with fewer k-points, on the structure relaxed from parallel spins. With the full k-points, and relaxed only where that promised a gain, the best other state lies 1.2 meV per magnetic atom higher. One rougher run, whose opposed spins are slight within the atomic spheres, ended 1.1 meV per magnetic atom below parallel spins, and isn't counted among the other states. The atoms that count as magnetic here are half of the La."]}}